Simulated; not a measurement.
{"formula": "LaMn3Cr4O12", "space_group": "Im-3", "property": "magnetocrystalline anisotropy and orbital moments", "method": {"name": "r²SCAN with spin–orbit coupling, by second variation with a local stand-in for r²SCAN's exchange–correlation kernel in the spins' response", "program": "dft", "known_error": "Our tests hardly cover such a crystal, and so don't give its error."}, "notes": ["These values belong to the calculated collinear order, which may well not be the real one, and another order would have others.", "The crystal and its order are cubic, so to second order in the coupling no direction is favoured. The fourth-order constant that is left isn't calculated.", "Orbital moments are means over a site's atoms, within atomic spheres, in second variation, and positive where parallel to the atom's spin.", "The finest k-mesh has 27 points, with 219 empty bands and a smearing of 0.05 eV.", "The remaining notes are on the crystal's structure and ground state.", "In our tests on oxides, the gap in r²SCAN with a U missed measured ones by 0.5 eV on average, and was about as often too wide as too narrow.", "r²SCAN+U can choose the wrong magnetic order, or give one to a crystal that really has none."], "caution": "Some of these results are doubtful; see the notes after them.", "values": {"anisotropy_constant_MJ_per_m3": null, "orbital_moments_μB": {"spins along a": {"Mn": -0.008, "Cr": -0.024}}}, "structure": {"cell": {"a": 7.409}, "sites": [["La", "2a", 0, 0, 0], ["Mn", "6b", 0, 0.5, 0.5], ["Cr", "8c", 0.25, 0.25, 0.25], ["O", "24g", 0, 0.1772, 0.3098]], "relaxed_in": "r²SCAN+U (U = 1.7 eV on Mn and 1 eV on Cr)", "starting_structure": "a calculated one from the Materials Project"}, "ground_state": {"method": "r²SCAN+U", "program": "dft", "energy_above_hull_meV_per_atom": 0, "magnetic_order": "antiferromagnetic"}, "notes_on_the_results": {"notes": ["In the calculated order, spins are opposed in half of the Cr–Mn pairs at 3.21 Å and in all of the Cr–Cr pairs at 3.70 Å. The real crystal's pattern can be another.", "These values may be far off, even in sign, since it is an insulator whose Mn has 4 of one spin's d orbitals, and none of the other's, over 80% full.", "Spin–orbit coupling is added to the collinear state by second variation. In r²SCAN the spin moments within atomic spheres are Mn ±3.31, Cr ±2.32 μB. This calculation leaves out the U, so its moments and gap differ from the ground state's. Without spin–orbit coupling, and on a rough k-mesh, the gap is about 1.7 eV."]}, "run_times": {"this_property": ["r²SCAN single point with force-theorem magnetic anisotropy (40 atoms, 3×3×3 k-mesh, spin-polarised): 60 s on 16 vCPUs (AMD EPYC)."]}}